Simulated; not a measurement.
{"formula": "RbZn2(BO3)Cl2", "space_group": "R32", "property": "point defect", "of": {"defect": "Al on Zn's site"}, "method": {"name": "r²SCAN supercell at one k-point, searched from several starting structures in PBEsol, corrected for its size, and set against HSE06's band edges", "program": "VASP 6.6.1, with our DFT code for the band edges and the permittivity, and pydefect 0.10.1 for the correction"}, "notes": ["Charges from +1 to −1 were calculated, in a supercell of 54 atoms whose images lie 9.9 Å apart. There, at one mean-value k-point, away from Γ, VASP relaxed ten defect structures with PBEsol, and then, with r²SCAN, the best at each charge that the defect held. A relaxation stops, often at its first step in the second functional, once it is predicted to gain under 4 meV more in the first or 8 meV in the second, and that gain is counted. One that runs out of steps may have up to 50 meV left. The size correction (after Kumagai and Oba) uses a static permittivity of 4.5 to 5.2 by axis.", "Only the nearest neighbours are listed, so longer bonds may be left out.", "The remaining notes are on the crystal's structure and ground state.", "The gap in r²SCAN is typically 20 to 30% too narrow, by our tests."], "caution": "Some of these results are doubtful; see the notes after them.", "values": {"stable_charges": null, "transition_levels": null, "formation_energy_with_fermi_level_at_valence_band_top_eV": null, "formation_energy_with_fermi_level_in_mid_gap_eV": null}, "structure": {"cell": {"a": 4.972, "c": 27.379}, "sites": [["Rb", "3a", 0, 0, 0], ["Zn", "6c", 0, 0, 0.1926], ["B", "3b", 0, 0, 0.5], ["O", "9e", 0.7236, 0, 0.5], ["Cl", "6c", 0, 0, 0.275]], "relaxed_in": "r²SCAN", "starting_structure": "a calculated one from the Open Quantum Materials Database"}, "ground_state": {"method": "r²SCAN", "program": "our DFT code", "energy_above_hull_meV_per_atom": 0, "magnetic_order": "none"}, "notes_on_the_results": {"notes": ["The band edges are HSE06's, by our DFT code, 5.6 eV apart. Aligned by the mean electrostatic potential, HSE06's valence-band top lies 0.90 eV below r²SCAN's, and its conduction-band bottom 0.34 eV above r²SCAN's, whose gap is 4.37 eV with the supercell's settings. Unless it is said below, a deep level stays put while those edges move, so its depth changes by that edge's shift.", "The defect's levels aren't settled, since at a charge of −1 the whole cell rearranged. Started from the same rearrangement, the perfect supercell gains nothing that matters in PBEsol, so the rearrangement is the defect's own, and reaches too far for this cell.", "The study goes on without counting those runs of the defect, so none of the numbers below is settled. That leaves no calculated state at a charge of −1, though one there may be stable. It may lie far lower, so any formation energy below may be far too high, and any charge beyond those that were calculated is a guess. As the Fermi level rises through the gap, the defect's charge goes from +1 to 0. (+1/0) lies 4.75 eV above the valence-band top and 0.85 eV below the conduction-band bottom: its electron traps itself on a single Zn (one with 1 Cl and 3 O neighbours). That comes from the closed shell's own orbital, counted from the band edge, which avoids the self-interaction that spreads such a carrier. This level moves with that edge, so HSE06's shift is no part of its depth.", "At a charge of +1, it has 3 O at 1.77 Å and 1 Cl at 2.19 Å, where Zn had 3 O at 1.95 Å and 1 Cl at 2.26 Å. At a charge of 0 the defect has the trapped electron. 50% of its orbital is on one Zn, with 17% on one Cl and 12% on one O nearby. The Zn's 3 bonds to O, of 1.93 to 2.04 Å, lengthen by between 0.16 and 0.31 Å, and its bond to Cl, of 2.23 Å, lengthens by 0.26 Å. The Zn moves 0.50 Å relative to those neighbours.", "Formation energy, not settled: 0.54 eV with the Fermi level in mid-gap (−2.27 eV at the valence-band top and 2.49 eV at the conduction-band bottom), under the conditions of growth that favour the defect most, with chemical potentials, counted from the elements at 0 K, of −3.50 eV for Al and 0.00 eV for Zn, in equilibrium with elemental Zn, solid Zn₄B₆O₁₃ from the Materials Project, solid Rb₂ZnCl₄ from the Materials Project and solid ZnAl₂O₄ from the Materials Project. Where the energy is below zero, the defect would form until it had moved the Fermi level.", "At a charge of 0 the defect can capture a hole from the valence-band top, which frees 4.75 eV. Its luminescence isn't settled, since its levels aren't, so these numbers are only for information. The atoms then move, by 10.3 amu^½ Å in mass-weighted distance, and give 2.18 eV to phonons, so the emission peaks at 2.57 eV. Of that relaxation, 0.33 eV is the correction for the cell's size, mostly for the ions' polarisation beyond it. The motion and its forces are only those within the cell. By the forces that set off that motion, the phonons' mean energy is 40 meV, and so the Huang–Rhys factor is 54. That makes the band 0.70 eV wide at half its height in the cold, and 0.87 eV at 300 K. The two states' parabolas cross 0.75 eV up, which is the classical barrier to capture without light. Any error in HSE06's gap passes into these energies.", "At a charge of −1 at least one starting structure didn't settle, or rearranged the whole cell, and is left out. At a charge of −1 the extra electrons spread widely from each of the search's usual starting structures that settled in PBEsol, whose conduction band lies too low. So four distorted starting structures were relaxed again at a k-point where that band lies 0.75 eV higher. The lowest structure that kept those electrons localised is the best at that charge back at the usual k-point, but its distortion reaches too far for this cell. A DX centre isn't ruled out.", "These further numbers aren't settled. A state at a charge of −1 isn't counted, since the whole cell rearranged. If it is counted, then by r²SCAN's own states, at +1 and −1, without the trapped one, (+1/−1) lies 0.18 eV below the conduction-band bottom."], "on_the_method": {"known_error": "Twenty donors' levels were 0.15 eV from measured ones on average, but the seven deeper than 0.1 eV were 0.4 off and the worst 1.4; formation energies were 0.5 eV off for Schottky and Frenkel pairs, nearly all in halides, and a like calculation of neutral oxygen vacancies was 0.8 eV off."}}, "run_times": {"this_property": ["Our DFT code, r²SCAN single point (9 atoms, 49 k-points): 8 s on 4 vCPUs (AMD EPYC).", "Our DFT code, HSE06 single point with band energies (9 atoms, 32 k-points, bands at 1 k-point): 23 s on 16 vCPUs (AMD EPYC).", "Our DFT code, r²SCAN single point with band energies (9 atoms, 108 k-points, bands at 4 k-points): 10 s on 4 vCPUs (AMD EPYC).", "Our DFT code, r²SCAN DFPT Γ-point phonons, permittivity and Born charges with their ground state (9 atoms, 49 k-points, further k-points of its own for the field's response): 23 s on 16 vCPUs (AMD EPYC).", "pydefect, finite-size charge corrections, 14 runs: 2 to 3 s each on 4 vCPUs (AMD EPYC), summing to 38 s.", "Its runs, timed or not, include those on the perfect crystal, and any on an element, but not those behind its hull of competing phases."]}}